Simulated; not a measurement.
{"formula": "Sc6N5", "space_group": "C2/m", "property": "relaxed structure and formation energy", "method": {"name": "r²SCAN", "program": "dft", "known_error": "On compounds other than oxides and halides in our tests, it missed measured formation enthalpies by 0.06 eV per atom and volumes by 1.6% on average. Its competing phases and elements may have used any of our builds. Put on one zero, their energies agreed within 0.13 meV per atom in nine of ten, but about one magnetic run in fifty ended in another state."}, "notes": ["A learned potential took the relaxation's first steps, and DFT finished it. No distortion of lower symmetry was looked for, except any that an order of spins or orbitals brings, so the crystal may be unstable against one.", "The hull is built from a list of measured and predicted phases of these elements, in the same method. Most of those were relaxed by a learned potential and then loosely by DFT, which in a few left the potential's cell as it was.", "In our tests the cohesive energies of 22 transition metals missed by 0.4 eV per atom on average, and a compound carries its elements' errors in proportion.", "The states at the Fermi level are averaged over about 0.1 eV.", "A label such as Sc1 counts that element's sites, in the structure's order.", "The formation energy is relative to hcp Sc (ferromagnetic in r²SCAN, unlike the real metal; the moments lower that metal by about 40 meV per Sc atom) and N₂ molecules.", "Our list of phases has no other structure of this formula, so none was compared."], "values": {"formation_energy_eV_per_atom": -2.002, "energy_above_hull_meV_per_atom": 0, "cohesive_energy_eV_per_atom": 6.38, "band_gap_eV": 0.0, "states_at_fermi_level_per_eV_per_atom": 0.2, "unenhanced_sommerfeld_coefficient_mJ_per_K2_per_mol_of_atoms": 0.47, "density_g_per_cm3": 4.09, "volume_Å3_per_atom": 12.55, "magnetic_order": "none", "dimensions_of_bonding": 3, "is_polar": false, "nearest_neighbours_Å": {"Sc–N": 2.16}, "neighbours": {"Sc1": "5 N (1 at 2.16 and 4 at 2.26 Å) and 12 Sc at 3.12 to 3.34 Å", "Sc2": "5 N at 2.18 to 2.29 Å and 12 Sc at 3.11 to 3.34 Å", "N1": "6 Sc (2 at 2.16 and 4 at 2.28 Å)", "N2": "6 Sc (2 at 2.18, 2 at 2.26 and 2 at 2.29 Å)", "N3": "6 Sc (2 at 2.23, 2 at 2.24 and 2 at 2.26 Å)"}, "lowest_mixture_of_other_formulas": [{"formula": "ScN", "space_group": "Fm-3m", "share_of_atoms": 0.545, "formation_energy_eV_per_atom": -2.18, "structure_is_from": "the Materials Project"}, {"formula": "Sc3N2", "space_group": "P-3m1", "share_of_atoms": 0.455, "formation_energy_eV_per_atom": -1.748, "structure_is_from": "Alexandria"}], "energy_above_that_mixture_meV_per_atom": -18}, "structure": {"cell": {"a": 5.537, "b": 9.57, "c": 5.535, "beta": 109.65}, "sites": [["Sc", "4i", 0.2388, 0, 0.7618], ["Sc", "8j", 0.2411, 0.1741, 0.2462], ["N", "2a", 0, 0, 0], ["N", "4g", 0, 0.3333, 0], ["N", "4h", 0, 0.1668, 0.5]], "relaxed_in": "r²SCAN", "before_relaxation": {"source": "a calculated one, made by putting other elements into a structure from the Materials Project or the Crystallography Open Database and relaxing it with the learned potential PET-OMat", "space_group": "C2/m", "cell": {"a": 5.563, "b": 9.611, "c": 5.552, "beta": 109.67}, "sites": [["Sc", "4i", 0.2389, 0, 0.7619], ["Sc", "8j", 0.241, 0.174, 0.2462], ["N", "2a", 0, 0, 0], ["N", "4g", 0, 0.3333, 0], ["N", "4h", 0, 0.1667, 0.5]]}}, "notes_on_the_results": {"notes": ["Through its 5 N, each Sc shares edges with 8 Sc, and corners with 9 Sc (Sc–N–Sc 94 to 180°).", "The relaxed crystal is itself among the listed phases, one from Alexandria.", "No lower state came from starting with parallel spins."]}, "run_times": {"relaxation_and_ground_state": ["r²SCAN single point, 3 runs (11 atoms): from 9 s (4×4×4 k-mesh, spin-polarised) to 12 s (252 k-points, light settings) on 4 vCPUs, summing to 32 s.", "r²SCAN single point, 2 runs (11 atoms): 4 s (252 k-points, spin-polarised, light settings) and 8 s (9×9×9 k-mesh) on 16 vCPUs (AMD EPYC).", "r²SCAN relaxation (11 atoms, 288 k-points, 5 steps): 47 s on 4 vCPUs (Intel Xeon Platinum 8259CL).", "r²SCAN single point with band energies (11 atoms, 288 k-points, bands at 476 k-points): 3 s on one H100 GPU.", "Together these used 8.5 vCPU-minutes and 3 s of an H100."]}}